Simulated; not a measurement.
{"formula": "Ce6Mg23Sn", "space_group": "Fm-3m", "property": "electric field gradients and quadrupole couplings", "method": {"name": "r²SCAN", "program": "dft", "known_error": "In our tests on 74 crystals, none a known magnet or with a U, 83 quadrupole couplings lay typically 10% from the measured ones, but small ones can be far off, and in four salts with nearly degenerate d orbitals Fe's Mössbauer splittings were mostly 1.6 to 3 times too large."}, "notes": ["The gradients are for atoms at rest. Vzz is the tensor's principal value of largest size. A coupling is the size of eQVzz/h, for the isotope's tabulated quadrupole moment Q (Stone, IAEA, INDC(NDS)-0833, 2021). A site's number counts its element's sites in the structure's order.", "Spin–orbit coupling is left out, which can move the gradients at and beside Ce and Sn. In our tests it moved some heavy elements' by next to nothing, and Bi's in Bi₂Se₃ by over half.", "The remaining notes are on the crystal's structure and ground state.", "r²SCAN leaves the 4f electron of trivalent Ce at the Fermi level, which can make an insulator a metal. A partly filled 4f shell has several states in r²SCAN, and a calculation can end in one that is up to 0.1 eV per atom above the lowest.", "r²SCAN can give a metal moments that are too large, or that the real one lacks, and can choose the wrong order."], "caution": "Some of these results are doubtful; see the notes after them.", "structure": {"cell": {"a": 14.632}, "sites": [["Ce", "24e", 0.2837, 0, 0], ["Mg", "4a", 0, 0, 0], ["Mg", "24d", 0, 0.25, 0.25], ["Mg", "32f", 0.1234, 0.1234, 0.1234], ["Mg", "32f", 0.33, 0.33, 0.33], ["Sn", "4b", 0.5, 0.5, 0.5]], "relaxed_in": "r²SCAN", "starting_structure": "a measured one from the Crystallography Open Database"}, "values": {"sites": {"Ce": {"Vzz_1e21_V_per_m2": null}, "Mg1": {"Vzz_1e21_V_per_m2": 0.0}, "Mg2": {"Vzz_1e21_V_per_m2": -0.47, "asymmetry": 0.65, "Vzz_axis": "along ⟨110⟩", "isotope": "25Mg", "quadrupole_coupling_size_MHz": 2.24, "highest_NQR_line_MHz": 0.63}, "Mg3": {"Vzz_1e21_V_per_m2": -0.19, "asymmetry": 0.0, "Vzz_axis": "along ⟨111⟩ (towards a neighbouring Mg)", "isotope": "25Mg", "quadrupole_coupling_size_MHz": 0.938, "highest_NQR_line_MHz": 0.281}, "Mg4": {"Vzz_1e21_V_per_m2": 0.37, "asymmetry": 0.02, "Vzz_axis": "along ⟨111⟩", "isotope": "25Mg", "quadrupole_coupling_size_MHz": 1.8, "highest_NQR_line_MHz": 0.541}, "Sn": {"Vzz_1e21_V_per_m2": 0.08, "asymmetry": 0.12}}}, "ground_state": {"method": "r²SCAN", "program": "dft", "energy_above_hull_meV_per_atom": 0, "magnetic_order": "ferrimagnetic", "kind_of_order_is_decided_in_this_method": false}, "notes_on_the_results": {"notes": ["In 10²¹ V/m², Vzz comes out as −0.18 (asymmetry 0.27) at Ce. That isn't given as a value, since the f shell may be partly filled, and this calculation can't be relied on for which of its orbitals are filled.", "At Sn, a coarser mesh of k-points may change the gradient by up to a quarter, or by 0.04 × 10²¹ V/m² where it is small.", "The gradients are those of the magnetic state, whose order, uneven filling of the orbitals or slight distortion can give a site a gradient or an asymmetry that the structure's symmetry forbids. Where it makes a site's atoms differ, the largest is given. Vzz runs from −0.195 to −0.185 at Mg3 and from −0.18 to −0.14 at Ce. An NQR line leaves out the hyperfine field of that order, which would split it.", "The remaining notes are on the crystal's structure and ground state.", "The magnetic order is undecided, since the lowest states are too close to rank with confidence.", "A further run with spin–orbit coupling ended with markedly other moments than the ground state's, which may or may not be the coupling's doing."]}, "run_times": {"this_property": ["r²SCAN single point with electric field gradients, with its SCF unconverged (30 atoms, 5×5×5 k-mesh, spin-polarised): 21 min on 16 vCPUs (AMD EPYC).", "r²SCAN single point with electric field gradients, 2 runs (30 atoms, spin-polarised): 8.0 min (5×5×5 k-mesh) and 20 min (4×4×4 k-mesh) on 16 vCPUs (AMD EPYC).", "Together these used 13 vCPU-hours."]}}